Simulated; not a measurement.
{"formula": "Zr2Ti4Co3N3", "space_group": "C2/c", "property": "orbital make-up of the electronic states", "method": {"name": "r²SCAN, with Löwdin's projections of the states", "program": "our DFT code", "known_error": "In our tests on 61 crystals, our DFT code and VASP agreed within 0.05 eV on a centre and 1 point on a share nine times in ten, but another choice of orbitals often changes a share by 10 to 60% of itself, and typically moves a centre by 0.1 eV, or by 0.3 for an early metal's d and 0.7 for a metal's p."}, "notes": ["Our DFT code projects the states on free atoms' orbitals, made orthogonal by Löwdin's method, and our own script averages over energy, so counts and shares are approximate.", "A shell's centre is the mean energy of the middle 80% of its filled states, over all its element's atoms, and its marks are the means around their 10% and 90% points. Its count includes its share of the bonds, so a formally empty shell has one too.", "What a shell has below the lowest energy that is counted, as in the 2s bands of N, O and F, is left out, so its count can be short.", "Energies are from the Fermi level, and states are counted down to −12 eV. A shell may have gaps between its marks, so its centre is a mean and needn't be a level. Weight in a distant band can pull a mark far out, and the centre too.", "Densities of states are of both spins, and are converged to about 5%, except beside narrow peaks and in dips. Those at the Fermi level are averaged over about 0.1 eV, so beside a steep edge they take in its tail.", "The rest of the states lies in shells that aren't named, such as most elements' outer s, or in no orbital, as between the atoms. Most metals' empty p shells aren't projected on, so their neighbours' counts and shares take in part of that weight.", "The remaining notes are on the crystal's structure and ground state.", "r²SCAN can give a metal moments that are too large, or that the real one lacks, and can choose the wrong order."], "caution": "The crystal's structure or ground state is in some doubt; see the notes after the results.", "structure": {"cell": {"a": 8.986, "b": 5.223, "c": 13.112, "beta": 103.48}, "sites": [["Zr", "8f", 0.0418, 0.0834, 0.8792], ["Ti", "8f", 0.1128, 0.4118, 0.0881], ["Ti", "8f", 0.2234, 0.4176, 0.4117], ["Co", "4e", 0, 0.4204, 0.25], ["Co", "8f", 0.2471, 0.1635, 0.25], ["N", "4c", 0.25, 0.25, 0], ["N", "8f", 0.0836, 0.2514, 0.4996]], "relaxed_in": "r²SCAN", "starting_structure": "a calculated one from the Open Quantum Materials Database"}, "values": {"filled_shells": {"Zr 4d": {"electrons_per_atom": 2.9, "centre_eV": -2.56, "lower_mark_eV": -5.8, "upper_mark_eV": -0.4}, "Ti 3d": {"electrons_per_atom": 2.7, "centre_eV": -2.64, "lower_mark_eV": -5.8, "upper_mark_eV": -0.4}, "Co 3d": {"electrons_per_atom": 7.8, "centre_eV": -2.19, "lower_mark_eV": -3.4, "upper_mark_eV": -0.8}, "N 2p": {"electrons_per_atom": 4.1, "centre_eV": -5.28, "lower_mark_eV": -6.5, "upper_mark_eV": -3.6}}, "states_at_the_fermi_level_per_eV_per_atom": 0.49, "mean_states_per_eV_per_atom_in_ranges_from_the_fermi_level": {"−1.5 to 0 eV": 0.81, "−0.3 to 0 eV": 0.53, "0 to 0.3 eV": 0.47, "0 to 1.5 eV": 0.7}, "shares_at_the_fermi_level_percent": {"Ti 3d": 36, "Co 3d": 30, "Zr 4d": 19, "N 2p": 3, "the rest": 13}, "states_at_the_fermi_level_per_eV_per_atom_of_its_element": {"Zr 4d": 0.56, "Ti 3d": 0.53, "Co 3d": 0.58, "N 2p": 0.064}}, "ground_state": {"method": "r²SCAN", "program": "our DFT code", "energy_above_hull_meV_per_atom": 87, "magnetic_order": "antiferromagnetic", "kind_of_order_is_decided_in_this_method": false}, "notes_on_the_results": {"notes": ["Within 1.5 eV of the Fermi level the density of states, per eV and atom and averaged over about 0.1 eV, is highest (1.05) at −1.30 eV. Within 1.5 eV of the Fermi level it is lowest (0.47) at +0.10 eV.", "The remaining notes are on the crystal's structure and ground state.", "The magnetic order is undecided, since the lowest states are too close to rank with confidence.", "In its magnetic order, a distortion strains the crystal by up to 0.7%, which is averaged out in the structure that is given."]}, "run_times": {"this_property": ["Our DFT code, r²SCAN single point with density of states (24 atoms, 192 k-points, 1,350-point k-mesh for the density of states, spin-polarised): 30 min on 16 vCPUs (Intel Xeon)."]}}